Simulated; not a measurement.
{"formula": "CdCr2S4", "space_group": "Fd-3m", "property": "the gap and the moments in a hybrid functional", "method": {"name": "a hybrid functional, starting from the crystal as relaxed in r²SCAN", "program": "dft", "settings": {"hybrid": "r2SCANh"}, "run_in": "r²SCANh", "as_run": ["The DFT code calculated the crystal as relaxed in r²SCAN, with no atom moved and in its magnetic order, in r²SCANh, which has 10% exact exchange at every range, with the rest of exchange and correlation from r²SCAN."], "in_general": "Bands and any moments are made self-consistent in the hybrid from the ground state's magnetic order, with atoms held and without spin–orbit coupling. The less a crystal screens, the more exact exchange it needs. In our tests against 125 nonmagnetic solids' measured gaps, HSE06 was mostly nearer where PBE0 gave under 5 eV, which averaged 0.5 too wide. PBE0 was nearer above. Beyond 6.5 eV both fell short. The DFT code gives the levels and the moments, and our own scripts find the band edges among them."}, "notes": ["The DFT code calculated the crystal as relaxed in r²SCAN, with no atom moved and in its magnetic order, in r²SCANh, which has 10% exact exchange at every range, with the rest of exchange and correlation from r²SCAN."], "values": {"band_gap_by_r²SCANh_in_eV": 2.02}, "structure": {"origin_choice": 2, "cell": {"a": 10.284}, "sites": [["Cd", "8a", 0.125, 0.125, 0.125], ["Cr", "16d", 0.5, 0.5, 0.5], ["S", "32e", 0.2652, 0.2652, 0.2652]], "relaxed_in": "r²SCAN", "starting_structure": "a measured one from the Crystallography Open Database"}, "notes_on_the_results": {"notes": ["Band gap (r²SCANh): 2.02 eV, from the top of the valence bands at Γ in the majority spin to the bottom of the conduction bands at Γ in the other. The least direct gap within one spin is 2.13 eV, at Γ. r²SCAN's own gap is 1.31 eV, from a point near k = (0.33, 0.33, 0) to Γ, and its least direct gap within one spin is 1.43 eV. Here k is in the reciprocal axes of the conventional cell.", "Moments in r²SCANh: Cr 2.85 (2.81 before) μB, with a net moment of 6.00 μB per formula unit."]}, "run_times": {"this_calculation": ["r²SCANh single point with band energies (14 atoms, 3×3×3 k-mesh, bands at 5 k-points, spin-polarised): 81 s on 16 vCPUs (AMD EPYC)."]}}